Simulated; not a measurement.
{"formula": "Mg4PtAu2", "space_group": "R-3m", "property": "Mössbauer parameters", "of": {"nucleus": "197Au"}, "method": {"name": "r²SCAN", "program": "dft", "known_error": "Those of linear gold(I) were 11 to 38% too small, and those of square-planar gold(III) up to 1.9 mm/s off, most of all where the measured one is near zero."}, "notes": ["Spin–orbit coupling is left out, which can move the gradients at and beside Pt and Au. In our tests it moved some heavy elements' by next to nothing, and Bi's in Bi₂Se₃ by over half.", "The line was fitted to shifts from −1.47 to +2.45 mm/s, so one outside that range may be further off."], "values": {"sites": {"Au": {"isomer_shift_mm_per_s": null, "quadrupole_splitting_mm_per_s": -0.67, "Vzz_1e21_V_per_m2": -6.27, "asymmetry": 0, "Vzz_axis": "along c (towards a neighbouring Mg)"}}}, "structure": {"cell": {"a": 4.51, "c": 22.046}, "sites": [["Mg", "6c", 0, 0, 0.1264], ["Mg", "6c", 0, 0, 0.3757], ["Pt", "3a", 0, 0, 0], ["Au", "6c", 0, 0, 0.2508]], "relaxed_in": "r²SCAN", "starting_structure": "a calculated one from the Alexandria database"}, "ground_state": {"method": "r²SCAN", "program": "dft", "energy_above_hull_meV_per_atom": 2, "magnetic_order": "none"}, "notes_on_the_results": {"notes": ["The parameters are for atoms at rest. Velocities are for the γ ray of 77.3 keV. The splitting has the sign of eQVzz, for the ground level's tabulated quadrupole moment Q of +547 mb (Stone, IAEA, INDC(NDS)-0833, 2021).", "At Au the isomer shift comes out as +5.29 mm/s.", "At Au, a coarser mesh of k-points changes the quadrupole splitting by 0.06 mm/s.", "By Löwdin's projections in the DFT code, Au's d orbitals hold 9.84 electrons, and dxy + dx²−y² − (dxz + dyz)/2 − dz² is 0.00, with z along the axis of Vzz. These counts move charge from anions to cations, so they compare only between sites with like neighbours, and to about 0.03 electron. A positive imbalance makes Vzz more positive, but uneven p orbitals, which aren't counted, often outweigh it.", "The isomer shift is against a source in Pt, from the density at the nucleus by a straight line that is fitted to the measured shifts of 12 sites. It misses those by nearly a fifth of their range, so the shift isn't given as a value."]}, "run_times": {"this_property": ["r²SCAN single point with electric field gradients (7 atoms, 2,916 k-points): 35 s on 4 vCPUs (Intel Xeon).", "r²SCAN single point with electric field gradients on a coarser k-mesh as a check (7 atoms, 1,372 k-points): 44 s on 4 vCPUs (Intel Xeon).", "r²SCAN single point (7 atoms, 864 k-points): 21 s on 4 vCPUs (AMD EPYC).", "Together these used 6.7 vCPU-minutes."]}}